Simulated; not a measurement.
{"formula": "Sm", "space_group": "P6_3/mmc", "property": "orbital make-up of the electronic states", "method": {"name": "r²SCAN, with Löwdin's projections of the states", "program": "our DFT code", "known_error": "In our tests on 61 crystals, our DFT code and VASP agreed within 0.05 eV on a centre and 1 point on a share nine times in ten, but another choice of orbitals often changes a share by 10 to 60% of itself, and typically moves a centre by 0.1 eV, or by 0.3 for an early metal's d and 0.7 for a metal's p."}, "notes": ["Our DFT code projects the states on free atoms' orbitals, made orthogonal by Löwdin's method, and our own script averages over energy, so counts and shares are approximate.", "A shell's centre is the mean energy of the middle 80% of its filled states, over all its element's atoms, and its marks are the means around their 10% and 90% points. Its count includes its share of the bonds, so a formally empty shell has one too.", "Energies are from the Fermi level, and states are counted down to −17 eV. A shell may have gaps between its marks, so its centre is a mean and needn't be a level. Weight in a distant band can pull a mark far out, and the centre too.", "Densities of states are of both spins, and are converged to about 5%, except beside narrow peaks and in dips. Those at the Fermi level are averaged over about 0.1 eV, so beside a steep edge they take in its tail.", "The rest of the states lies in shells that aren't named, such as most elements' outer s, or in no orbital, as between the atoms. Most metals' empty p shells aren't projected on, so their neighbours' counts and shares take in part of that weight.", "The d shell of Sm is wide enough to take in part of the neighbours' states, so its weight in the filled states and at the Fermi level can be too high.", "The remaining notes are on the crystal's structure and ground state.", "Sm is calculated as trivalent, with its 4f electrons held in the core, so their moment and levels are left out. Its PAW file is pslibrary's, regenerated with an added f projector that was set by agreement with VASP."], "caution": "The crystal's structure or ground state is in some doubt; see the notes after the results.", "values": {"filled_shells": {"Sm 5d": {"electrons_per_atom": 2.1, "centre_eV": -1.0, "lower_mark_eV": -1.9, "upper_mark_eV": -0.2}}, "states_at_the_fermi_level_per_eV_per_atom": 1.2, "mean_states_per_eV_per_atom_in_ranges_from_the_fermi_level": {"−1.5 to 0 eV": 1.27, "−0.3 to 0 eV": 1.19, "0 to 0.3 eV": 1.29, "0 to 1.5 eV": 1.47}, "shares_at_the_fermi_level_percent": {"Sm 5d": 92, "the rest": 8}, "states_at_the_fermi_level_per_eV_per_atom_of_its_element": {"Sm 5d": 1.1}}, "structure": {"cell": {"a": 3.703, "c": 5.861}, "sites": [["Sm", "2c", "1/3", "2/3", 0.25]], "relaxed_in": "r²SCAN", "starting_structure": "a calculated one from the Materials Project"}, "ground_state": {"method": "r²SCAN", "program": "our DFT code", "energy_above_hull_meV_per_atom": 0, "magnetic_order_without_4f_moments": "antiferromagnetic"}, "notes_on_the_results": {"notes": ["Within 1.5 eV of the Fermi level the density of states, per eV and atom and averaged over about 0.1 eV, is highest (2.06) at +1.15 eV. Within 1.5 eV of the Fermi level it is lowest (0.72) at +0.70 eV.", "The remaining notes are on the crystal's structure and ground state.", "DFT often gives a metal weak moments, outside its 4f shells, that the real one lacks, so this one's may not be real. In the real crystal, ordered 4f spins can induce such weak moments, and set their order."]}, "run_times": {"this_property": ["Our DFT code, r²SCAN single point with density of states, 2 runs (4 atoms, 363 k-points, 2,400-point k-mesh for the density of states, spin-polarised): 25 to 26 s each on 16 vCPUs (Intel Xeon)."]}}